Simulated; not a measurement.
{"formula": "YbIn2S4", "space_group": "Cccm", "property": "relaxed structure and formation energy", "method": {"name": "r²SCAN", "program": "dft", "known_error": "On compounds other than oxides and halides in our tests, it missed measured formation enthalpies by 0.06 eV per atom and volumes by 1.6% on average. Its competing phases and elements may have used any of our builds. Put on one zero, their energies agreed within 0.13 meV per atom in nine of ten, but about one magnetic run in fifty ended in another state."}, "notes": ["A learned potential took the relaxation's first steps, and DFT finished it. No distortion of lower symmetry was looked for, except any that an order of spins or orbitals brings, so the crystal may be unstable against one.", "The hull is built from a list of measured and predicted phases of these elements, in the same method. Most of those were relaxed by a learned potential and then loosely by DFT, which in a few left the potential's cell as it was.", "A label such as S1 counts that element's sites, in the structure's order.", "The formation energy is relative to fcc Yb, tetragonal In and orthorhombic S₈.", "Our list of phases has no other structure of this formula, so none was compared.", "r²SCAN binds trivalent Yb too weakly, by about 0.6 eV for each Yb atom beyond its usual error, and divalent YbCl₂ by 0.4, in our tests against measurement."], "caution": "Some of these results are doubtful; see the notes after them.", "values": {"formation_energy_eV_per_atom": -1.185, "energy_above_hull_meV_per_atom": 66, "cohesive_energy_eV_per_atom": 3.85, "band_gap_eV": 0.06, "gap_is_direct": true, "least_direct_gap_eV": 0.06, "density_g_per_cm3": 5.28, "volume_Å3_per_atom": 23.88, "magnetic_order": "none", "formation_energy_with_spin_orbit_eV_per_atom": -1.176, "band_gap_with_spin_orbit_eV": 0.0, "states_at_fermi_level_with_spin_orbit_per_eV_per_atom": null, "dimensions_of_bonding": 3, "is_polar": false, "nearest_neighbours_Å": {"In–S": 2.44, "Yb–S": 2.96}, "neighbours": {"Yb": "8 S (4 at 2.96 and 4 at 3.07 Å)", "In": "4 S (1 at 2.44, 2 at 2.50 and 1 at 2.59 Å) [InS₄, with angles of 95, 97, 104 and 127°]", "S1": "2 In at 2.50 Å (83° apart) and 2 Yb at 3.07 Å", "S2": "2 In at 2.44 and 2.59 Å (85° apart) and 2 Yb at 2.96 Å"}, "shortest_distances_of_other_pairs_Å": {"In–In": 3.3, "Yb–In": 3.82}, "lowest_mixture_of_other_formulas": [{"formula": "In2S3", "space_group": "I4_1/amd", "share_of_atoms": 0.714, "formation_energy_eV_per_atom": -0.767, "structure_is_from": "the Materials Project"}, {"formula": "YbS", "space_group": "Fm-3m", "share_of_atoms": 0.286, "formation_energy_eV_per_atom": -2.462, "structure_is_from": "the Materials Project"}], "energy_above_that_mixture_meV_per_atom": 66}, "measured": ["Measured on YbIn2S4 (hexagonal): density 5.46 g/cm³ (single crystal, X-ray density)."], "structure": {"cell": {"a": 6.573, "b": 10.042, "c": 10.129}, "sites": [["Yb", "4a", 0, 0, 0.25], ["In", "8l", 0.0043, 0.2844, 0], ["S", "8k", 0.25, 0.25, 0.1848], ["S", "8l", 0.2092, 0.9322, 0]], "relaxed_in": "r²SCAN", "before_relaxation": {"source": "a calculated one from the Materials Project", "space_group": "Cccm", "cell": {"a": 6.577, "b": 10.205, "c": 10.207}, "sites": [["Yb", "4a", 0, 0, 0.25], ["In", "8l", 0.0021, 0.2797, 0], ["S", "8k", 0.25, 0.25, 0.1842], ["S", "8l", 0.2107, 0.9318, 0]]}}, "notes_on_the_results": {"notes": ["The values with spin–orbit coupling rest on a further run, with no atom moved. All the others leave it out. The states vary steeply with energy near the Fermi level, so their average can be far from the density at that level itself.", "With a gap as narrow as this crystal's, r²SCAN can put the wrong valley lowest, as it does in Ge.", "Through its 8 S, Yb shares edges with 2 Yb and 4 In, and corners with 4 Yb and 8 In. Through its 4 S, In shares edges with 2 Yb and 2 In, and corners with 4 Yb.", "The relaxed crystal is itself among the listed phases, one from the Materials Project, and the Materials Project or the COD lists a sample in its space group.", "No moments survive from a start with parallel spins.", "The band gap is direct, at Γ. The valence bands are as high at a point near k = (0.63, 0, 0), to within 0.01 eV. r²SCAN puts ytterbium's filled 4f states too high, so the real gap may be much wider than r²SCAN's. Here k is in the reciprocal axes of the conventional cell.", "With spin–orbit coupling it has no gap, as the valence and conduction bands touch."]}, "run_times": {"relaxation_and_ground_state": ["r²SCAN single point, 3 runs (14 atoms): from 21 s (96 k-points) to 2.0 min (32 k-points, spin-polarised) on 4 vCPUs (AMD EPYC), summing to 2.9 min.", "r²SCAN single point, 2 runs (14 atoms): 19 s (256 k-points) and 23 s (108 k-points, spin-polarised, light settings) on 16 vCPUs (AMD EPYC).", "r²SCAN relaxation (14 atoms, 108 k-points, 7 steps): 50 s on 16 vCPUs (AMD EPYC).", "r²SCAN single point with band energies, 2 runs (14 atoms, 144 k-points): 12 s (bands at 18 k-points) and 22 s (bands at 133 k-points) on 16 vCPUs (AMD EPYC).", "r²SCAN+SOC single point with band energies (14 atoms, 96 k-points, bands at 11 k-points): 95 s on 16 vCPUs (AMD EPYC).", "r²SCAN+SOC single point with density of states (14 atoms, 75 k-points, 600-point k-mesh for the density of states): 43 s on 16 vCPUs (AMD EPYC).", "Together these used 82 vCPU-minutes."]}}